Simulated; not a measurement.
{"formula": "TiI2Cl", "space_group": "Amm2", "property": "band gap and magnetic moments under pressure", "method": {"name": "r²SCAN+U+rVV10 (U = 1.4 eV on Ti), from cells of slightly less and more volume with the shape and atoms relaxed, at 0 K", "program": "dft", "known_error": "In our tests of r²SCAN on nine mostly stiff crystals without moments, the gap's dE/d ln V was on average 1.0 eV from the measured one and its dE/dP 7 meV per GPa, though a soft crystal's error per GPa can be many times that, and those tests say nothing of a magnet's slopes."}, "notes": ["Its molecules, chains or layers are only weakly bound to one another, so the modulus, and any slope per GPa, is rough.", "The slopes leave out spin–orbit coupling, which can change them.", "The remaining notes are on the crystal's structure and ground state.", "In our tests on five chlorides and bromides, the gap in r²SCAN with a U was up to 1.5 eV too narrow.", "r²SCAN+U+rVV10 can choose the wrong magnetic order, or give one to a crystal that really has none.", "A U can give moments to a compound with one d electron that really has none, as it does the metal SrVO₃, and VO₂, whose ions really pair."], "caution": "Some of these results are doubtful; see the notes after them.", "structure": {"cell": {"a": 6.371, "b": 12.047, "c": 7.105}, "sites": [["Ti", "4c", 0.2591, 0, 0], ["I", "2a", 0, 0, 0.3219], ["I", "2b", 0.5, 0, 0.669], ["I", "4d", 0, 0.1657, 0.8504], ["Cl", "4e", 0.5, 0.1376, 0.1322]], "relaxed_in": "r²SCAN+U+rVV10 (U = 1.4 eV on Ti)", "starting_structure": "a calculated one from the Open Quantum Materials Database"}, "values": {"gap_slope_with_pressure_meV_per_GPa": -42.6, "gap_slope_with_log_volume_eV": 0.46, "least_direct_gap_slope_with_log_volume_eV": 0.47, "log_moment_slope_with_log_volume": 0.17, "hydrostatic_bulk_modulus_GPa": 10.7}, "ground_state": {"method": "r²SCAN+U+rVV10", "program": "dft", "energy_above_hull_meV_per_atom": 36, "band_gap_eV": 1.44, "band_gap_with_spin_orbit_eV": 1.4, "magnetic_order": "antiferromagnetic"}, "notes_on_the_results": {"notes": ["With 2% less and more volume (steps of 0.02 in ln V), and the shape and atoms relaxed, in the same magnetic order, the pressure changes by +0.23 and −0.19 GPa, which is a bulk modulus of 10.7 GPa. Each 1% of volume changes a by 0.13%, b by 0.46% and c by 0.41%.", "The r²SCAN+U+rVV10 gap changes by −9 meV when squeezed and by +9 meV when stretched, so dE/d ln V is 0.46 eV and dE/dP is −42.6 meV per GPa.", "The gap stays direct, so the least direct gap has nearly the same slope.", "The integral of the spin density's size, which is 0.28 μB per atom, changes by −0.35% when squeezed and by +0.34% when stretched, so d ln m/d ln V is 0.17.", "In this method a strain lowers the structure's energy, so it is mechanically unstable, and these results are for it with its symmetry kept.", "A slope of under 1 eV in the volume is within the method's error, so even its sign is unsure."]}, "run_times": {"this_property": ["r²SCAN+U+rVV10 relaxation in a fixed cell, 7 runs (32 atoms, 40 k-points, spin-polarised): from 42 s (1 step) to 4.5 min (4 steps) on 16 vCPUs, summing to 17 min.", "r²SCAN+U+rVV10 single point with band energies, 3 runs (32 atoms, 40 k-points, bands at 33 k-points, spin-polarised): 59 s to 3.2 min each on 16 vCPUs, summing to 5.2 min.", "Together these used 5.9 vCPU-hours."]}}